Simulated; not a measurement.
{"formula": "Ga7AlAs8", "space_group": "F-43m", "property": "a dopant's or impurity's charge states, levels and formation energy", "of": {"defect": "Li on Ga's site", "site": ["Ga", "24g", 0.0002, 0.25, 0.25]}, "series": ["Guests on Ga's site in Ga7AlAs8 (F-43m)", "Li on Ga's site in different crystals"], "results": {"r²SCAN": {"method": {"name": "r²SCAN supercell at one k-point, searched from several starting structures in PBEsol, corrected for its size, and set against HSE06's band edges, with the energies of the states that are stable or nearly so from a larger supercell of 128 atoms at four k-points", "program": "VASP 6.6.1 for the supercells and the alignment of the band edges, and our DFT code for the host's permittivities, gap in HSE06 and competing phases, with our own scripts for the search, the relaxations and the size correction", "known_error": "As it's run here, against 16 measured levels of s and p elements on a site (12 in Si or Ge), this method was 0.09 eV off on average, or 7% of the gap (34% at worst), where guessing mid-gap is 31% off. That passed our mark. It gave no value for 2 more. The tests of the method as it's run here weren't blind: the calculation, and our rules for which values count, were refined after results on those cases had been seen, though nothing was fitted to them. Formation energies were checked only for 8 interstitial 3d metals in Si, and were 0.43 eV (16%) from measured ones on average, and mostly too low.", "formation_energies": "They are VASP's, all lowered by 0.01 eV, which is our DFT code's difference from it on single points at a charge of −2, each with its own elements. That is because VASP's PAW files here are lighter."}, "values": {"host_band_gap_in_HSE06_eV": 1.48, "stable_charges": [0, -1, -2], "further_charges_may_be_stable": true, "transition_levels": [{"charges": "0/-1", "rests_on": "a hydrogen-like model with r²SCAN's band mass", "above_valence_band_eV": 0.04, "below_conduction_band_eV": 1.45, "kind": "shallow acceptor"}, {"charges": "-1/-2", "rests_on": "a hydrogen-like model with r²SCAN's band mass", "above_valence_band_eV": 0.14, "below_conduction_band_eV": 1.34, "kind": "shallow acceptor"}], "formation_energy_with_fermi_level_at_valence_band_top_eV": {"0": 2.4, "-1": 2.43, "-2": 2.57}, "formation_energy_with_fermi_level_in_mid_gap_eV": 1.09, "growth_for_these_energies": {"favours_the_defect": "most", "chemical_potentials_from_elements_at_0_K_eV": {"Li": -1.24, "Ga": -0.9}, "in_equilibrium_with": ["solid LiAs₇ (structure by analogy)", "solid GaAs from the Materials Project", "solid AlAs from the Materials Project", "solid Li₃AlAs₂ (structure from our own calculations)"]}}, "bader_charges": {"method": "Bader's partition of r²SCAN's density in our DFT code, on VASP's structures and spins, in units of e. They are usually much smaller than formal charges.", "by_the_cell's_charge": {"−2": {"guest": 0.84, "atom_that_it_replaces": 0.77, "nearest_neighbours": [{"element": "As", "count": 4, "mean_charge": -1.09, "in_the_perfect_crystal": -0.94}]}}}, "second_code": {"method": "Our DFT code repeated the stable states in r²SCAN as single points on VASP's structures and spins, with its own PAW files and its own energies of the elements. It then searched each for a lower electronic state, with the spin free and the atoms held. The structures, the band edges, any change in a larger supercell and any hydrogen-like estimate are taken from the first calculation, so those aren't checked.", "formation_energy_from_the_elements_in_mid_gap": {"VASP_eV": 0.76, "dft_eV": 0.75, "difference_as_percent": -1.6}, "search_by_charge": {"−2": "It found no state more than 0.05 eV lower."}}}, "HSE06": {"method": {"name": "HSE06 supercell at one k-point, with the atoms relaxed from where r²SCAN left them after a search in PBEsol, and corrected for its size, with r²SCAN's changes of energy in a larger supercell of 128 atoms at four k-points", "program": "Our DFT code, after the semilocal runs in VASP 6.6.1, with our own scripts for the search, the relaxations and the size correction", "known_error": "As it's run here, against 18 measured levels of s and p elements on a site (13 in Si or Ge), this method was 0.08 eV off on average, or 9% of the gap (36% at worst), and mostly too high, where guessing mid-gap is 32% off. That passed our mark. The tests of the method as it's run here weren't blind: the calculation, and our rules for which values count, were refined after results on those cases had been seen, though nothing was fitted to them."}, "values": {"host_band_gap_eV": 1.48, "stable_charges": [0, -1, -2], "further_charges_may_be_stable": true, "transition_levels": [{"charges": "0/-1", "above_valence_band_eV": null, "below_conduction_band_eV": null}, {"charges": "-1/-2", "above_valence_band_eV": 0.37, "below_conduction_band_eV": 1.12, "doubt": "Its hole may be widely spread, which in so small a cell makes it too deep"}]}}, "DD-RSH-CAM": {"method": {"name": "DD-RSH-CAM supercell at one k-point, with the atoms relaxed from where r²SCAN left them after a search in PBEsol, and corrected for its size, with r²SCAN's changes of energy in a larger supercell of 128 atoms at four k-points", "program": "Our DFT code, after the semilocal runs in VASP 6.6.1, with our own scripts for the search, the relaxations and the size correction", "known_error": "As it's run here, against 16 measured levels of s and p elements on a site (13 in Si or Ge), this method was 0.10 eV off on average, or 10% of the gap (42% at worst), and mostly too high, where guessing mid-gap is 31% off. That passed our mark. It gave no value for 2 more. The tests of the method as it's run here weren't blind: the calculation, and our rules for which values count, were refined after results on those cases had been seen, though nothing was fitted to them."}, "values": {"host_band_gap_eV": 1.71, "stable_charges": [0, -1, -2], "further_charges_may_be_stable": true, "transition_levels": [{"charges": "0/-1", "above_valence_band_eV": null, "below_conduction_band_eV": null}, {"charges": "-1/-2", "above_valence_band_eV": 0.43, "below_conduction_band_eV": 1.27, "doubt": "Its hole may be widely spread, which in so small a cell makes it too deep"}]}}}, "agreement": "The functionals r²SCAN, HSE06 and DD-RSH-CAM agree that this defect can turn negative (an acceptor level), and that it is stable at a charge of 0, −1 and −2. A level counts here however deep it is, and needn't dope the crystal. Further charges may be stable in each. The one level that can be compared is (−1/−2): r²SCAN, HSE06 and DD-RSH-CAM put it 9%, 25% and 25% of the way up their gaps, and differ by 16% of the gap. In r²SCAN it is taken as shallow, with a hydrogen-like model's depth. Levels that aren't settled in HSE06 and DD-RSH-CAM are left out of this comparison, and may differ more. These results aren't independent: the hybrids start from r²SCAN's structures and spins, or from each other's, and try no other charge, and r²SCAN takes HSE06's band edges.", "formation_energy_from_the_elements_in_mid_gap": {"about": "The guest comes from its element at 0 K, and any atom that it replaces returns to its own, so no compound limits their chemical potentials. The Fermi level is in the middle of HSE06's gap, and each method has its own lowest charge there. The elements have r²SCAN's structures and magnetic orders in each method, but for weak moments and moves worth under 0.05 eV, and any change that r²SCAN found in a larger supercell is added in each. Unless it's noted otherwise, the r²SCAN and rev-vdW-DF2 values are VASP's, shifted by our DFT code's difference from it on single points in r²SCAN. The HSE06 value comes from the same code and supercells as its levels, with no dispersion forces. The rev-vdW-DF2 value comes from single points in VASP on r²SCAN's structures and spins, at each charge within 0.5 eV of the lowest in r²SCAN. HSE06's and rev-vdW-DF2's formation energies haven't been checked against measurements.", "r²SCAN": {"program": "VASP, shifted towards our DFT code", "charge": -2, "energy_eV": 0.75}, "HSE06": {"program": "our DFT code", "charge": -2, "energy_eV": 0.96, "by_charge_with_fermi_level_at_valence_band_top_eV": {"−1": 2.08, "−2": 2.45}}, "rev-vdW-DF2": {"program": "VASP, shifted towards our DFT code", "charge": -2, "energy_eV": 0.56}, "agreement": {"on_the_sign": "they agree", "spread_eV": 0.4, "spread_as_percent_of_the_mean_size": 53}}, "explaining_quantities": {"about": "These are for the first supercell, and the charges that came out stable, except those whose energy is only an estimate. Each functional relaxes from the last one's structure, and stops once it's predicted to gain under 8 meV more (16 in r²SCAN, after its first step), so distances may be a few hundredths of an Å off its own minimum, or still the last one's. One k-point can split bonds that should be equal, by as much as 6% for a soft centre in a narrow gap, and so a splitting of that size doesn't show a real distortion. A guest's move off its site may be false too. Orbitals are Kohn–Sham ones at the supercell's one k-point, which misses the band edges, and count from that functional's own valence-band top with no correction for the cell's charge, so they aren't transition levels. The nearest atoms needn't all be bonded.", "host_band_edges_on_r²SCAN's_structure_with_the_mean_potentials_aligned": {"r²SCAN": {"valence_band_top_eV": 0.0, "conduction_band_bottom_eV": 1.06}, "HSE06": {"valence_band_top_eV": -0.17, "conduction_band_bottom_eV": 1.31}}, "host_static_permittivity_in_r²SCAN_principal_values": [13.1, 13.1, 13.1], "r²SCAN": {"moments_and_shares": "within VASP's atomic spheres", "nearest_atoms_of_the_replaced_atom_Å": {"As": [2.45, 2.46, 2.46, 2.46]}, "by_charge": {"-2": {"nearest_atoms_Å": {"As": [2.4, 2.41, 2.41, 2.43]}, "guest_off_its_site_Å": 0.07, "largest_move_of_a_host_atom_Å": 0.08, "the_cell's_moment_μB": 0, "highest_filled_orbital": {"eV": 0.01, "percent_on_the_guest": 2}, "lowest_empty_orbital": {"eV": 1.67, "percent_on_the_guest": 0}}}}, "HSE06": {"moments_and_shares": "Hirshfeld's and Voronoi's, in our DFT code", "nearest_atoms_of_the_replaced_atom_Å": {"As": [2.45, 2.46, 2.46, 2.46]}, "by_charge": {"-1": {"nearest_atoms_Å": {"As": [2.4, 2.41, 2.42, 2.47]}, "guest_off_its_site_Å": 0.08, "largest_move_of_a_host_atom_Å": 0.11, "the_cell's_moment_μB": 1, "moment_on_the_guest_μB": 0.02, "highest_filled_orbital": {"eV": -0.06, "percent_on_the_guest": 3}, "lowest_empty_orbital": {"eV": 0.26, "percent_on_the_guest": 4}}, "-2": {"no_atom_moved_in_this_functional": true, "nearest_atoms_Å": {"As": [2.4, 2.41, 2.41, 2.43]}, "guest_off_its_site_Å": 0.07, "largest_move_of_a_host_atom_Å": 0.08, "the_cell's_moment_μB": 0, "highest_filled_orbital": {"eV": -0.03, "percent_on_the_guest": 3}, "lowest_empty_orbital": {"eV": 2.09, "percent_on_the_guest": 0}}}}, "DD-RSH-CAM": {"moments_and_shares": "Hirshfeld's and Voronoi's, in our DFT code", "nearest_atoms_of_the_replaced_atom_Å": {"As": [2.46, 2.46, 2.46, 2.46]}, "by_charge": {"-1": {"nearest_atoms_Å": {"As": [2.39, 2.4, 2.41, 2.45]}, "guest_off_its_site_Å": 0.08, "largest_move_of_a_host_atom_Å": 0.12, "the_cell's_moment_μB": 1, "moment_on_the_guest_μB": 0.02, "highest_filled_orbital": {"eV": -0.04, "percent_on_the_guest": 4}, "lowest_empty_orbital": {"eV": 0.38, "percent_on_the_guest": 4}}, "-2": {"nearest_atoms_Å": {"As": [2.4, 2.4, 2.4, 2.42]}, "guest_off_its_site_Å": 0.06, "largest_move_of_a_host_atom_Å": 0.09, "the_cell's_moment_μB": 0, "highest_filled_orbital": {"eV": -0.02, "percent_on_the_guest": 3}, "lowest_empty_orbital": {"eV": 2.2, "percent_on_the_guest": 0}}}}}, "structure": {"host": {"relaxed_in": "r²SCAN", "relaxed_by": "our DFT code", "cell": {"a": 11.34}, "sites": [["Ga", "4a", 0, 0, 0], ["Ga", "24g", 0.0002, 0.25, 0.25], ["Al", "4b", 0.5, 0.5, 0.5], ["As", "16e", 0.3751, 0.3751, 0.3751], ["As", "16e", 0.875, 0.875, 0.875]], "starting_structure": "an ordered model of a disordered alloy, made by putting other elements into a structure from the Materials Project or the Crystallography Open Database and relaxing it with the learned potential PET-OMat"}, "defect_in_r²SCAN": {"supercell_vectors_Å": [[0.0, 11.34, 0.0], [-11.34, 0.0, 0.0], [0.0, 0.0, 11.34]], "the_16_nearest_atoms_from_the_guest_by_charge_Å": {"-2": [["As", 1.43, -1.37, 1.36], ["As", -1.37, 1.46, 1.34], ["As", -1.37, -1.34, -1.46], ["As", 1.38, 1.41, -1.42], ["Al", 0.08, -2.77, 2.77], ["Ga", -2.79, 0.11, 2.76], ["Ga", -2.79, -2.76, -0.12], ["Ga", 2.83, 0.0, 2.77], ["Ga", 2.83, -2.77, 0.0], ["Ga", -0.03, 2.87, 2.77], ["Ga", -0.03, -2.77, -2.87], ["Ga", 2.81, 2.85, -0.09], ["Ga", 2.81, 0.09, -2.85], ["Ga", -2.8, 2.87, 0.0], ["Ga", -2.8, -0.01, -2.87], ["Al", 0.05, 2.84, -2.84]]}}}, "notes": {"on all the methods": ["Charges from 0 to −2 were calculated, in a supercell of 64 atoms whose images lie 11.3 Å apart. There, at one mean-value k-point, away from Γ, VASP relaxed 23 defect structures with PBEsol, and then, with r²SCAN, the best at each charge that the defect held. A relaxation stops, often at its first step in the second functional, once it is predicted to gain under 4 meV more in the first or 8 meV in the second (16 after its first step), and that gain is counted. One that runs out of steps may have up to 50 meV left. The size correction (after Kumagai and Oba) uses a static permittivity of 13.1. Of the structures in PBEsol, 4 began from random distortions on the reported site, at a charge of −2. Where PBEsol left other forms near the best there, the lowest few were relaxed in r²SCAN too. That stage found no clearly lower state that is counted. Each of two sites of Ga had its own search through the charges. The numbers here are for the site Ga2, on which the defect costs least in r²SCAN, to within 0.05 eV, at a charge of −2.", "The levels on the other site are only for information, and are from r²SCAN's energies in the first supercell, counted from HSE06's valence-band top. On Ga1 it costs 0.02 eV more in mid-gap, and has (0/−1) shallow, about 0.036 eV from the valence-band top by a hydrogen-like model; (−1/−2) shallow, about 0.14 eV from the valence-band top by a hydrogen-like model.", "Only the nearest neighbours are listed, so longer bonds may be left out.", "An element's sites are numbered in the order in which the structure lists them.", "Every value leaves out spin–orbit coupling, which in r²SCAN narrows the host's gap by 0.10 eV (10%).", "The host was relaxed with its symmetry kept. On a coarser k-mesh that both codes took, VASP's gap with the supercell's PAW files differs from our DFT code's in HSE06 by −0.015 eV (−1.0%), and in DD-RSH-CAM by −0.066 eV (−3.8%). The conduction-band bottom is set by our DFT code's gap, so depths below it from VASP's cells would change by as much against VASP's own.", "DD-RSH-CAM's share of exact exchange comes from the electronic permittivity in r²SCAN, and wasn't made self-consistent. Fitted to the screening in the random-phase approximation on r²SCAN's bands, its inverse range is 1.20 Å⁻¹.", "The search can still miss a lower structure. In 91 settled defects of a random sample, twelve further random starting structures at each charge that they held lowered the least energy at some Fermi level by over 0.1 eV in 11, in r²SCAN's first supercell. The median of those falls was 0.4 eV (17% of the gap), and the largest 1.9 eV. Counting unstable charges too, 27 of 424 states fell by over 0.1 eV. This record's values include no such further random structures.", "To scale any error here, 0.1 eV is 6.7% of this crystal's gap in HSE06. The tests and other runs of ours that the methods' notes cite mostly used earlier builds of the programs."], "on r²SCAN": ["Aligned by the mean electrostatic potential, HSE06's valence-band top lies 0.17 eV below r²SCAN's, and its conduction-band bottom 0.25 eV above r²SCAN's, whose gap is 1.06 eV with the supercell's settings. Unless it is said below, a deep level stays put while those edges move, so its depth changes by that edge's shift.", "With r²SCAN, VASP also relaxed the states that are stable or nearly so in a larger supercell, of 128 atoms whose images lie 16.0 Å apart, and corrected them likewise. That changed their energies by +0.05 eV at −2. In that cell they and the perfect crystal were last relaxed with four k-points in place of one, which by itself changed their energies by up to 0.01 eV. The results include those changes, while the structures are the first cell's. Any other charge takes the change of the nearest one that was repeated. Counting from the valence-band top, the first cell alone gave (0/−1) shallow, about 0.036 eV from the valence-band top by a hydrogen-like model; (−1/−2) shallow, about 0.14 eV from the valence-band top by a hydrogen-like model.", "The level (0/−1) is shallow: no deeper state of its hole was found by a search that began in PBEsol, and a hydrogen-like model with a calculated band mass of 0.45 free-electron masses binds it by roughly 0.036 eV. The level (−1/−2) is shallow: no deeper state of its hole was found by a search that began in PBEsol, and a hydrogen-like model with a calculated band mass of 0.45 free-electron masses binds it by roughly 0.14 eV.", "At a charge of −2, it has 4 As at 2.40 to 2.43 Å, where Ga had 4 As at 2.46 Å.", "These energies put the crystal 2 meV per atom above its competing phases of other formulas, which is within the functional's error, so it is taken as level with them, which narrows the chemical potentials' range or fixes them.", "No run was made at a positive charge, since the search stops where PBEsol shows no level of the defect's own for more holes, so such a state isn't ruled out.", "With the Fermi level less than 0.20 eV below the conduction-band bottom its energy is below zero, so it would form until it had pushed the Fermi level back.", "The chemical potentials rest on energies at 0 K in r²SCAN, by our DFT code, of the elements, the host and any competing phases, each relaxed within its symmetry and searched for lower magnetic states in small cells. Those phases were picked from lists of known and predicted crystals by earlier calculations and learned potentials' estimates, so one may have been missed. Unmeasured cells that seem to be only the host with a little of the guest weren't counted.", "The potentials depend on a compound of which our lists have no measured structure. If it isn't really so stable, the defect would usually cost less."], "on HSE06": ["Our DFT code then relaxed the perfect cell and two of the defect's structures in HSE06, on the same lattice. The perfect cell's atoms hardly moved. The valence-band top and the gap of 1.48 eV are HSE06's by our DFT code for the crystal's own cell, whose atoms were relaxed likewise, but on a k-mesh and with its symmetry kept. That hardly changed the gap.", "A carrier is widely spread in the hybrid. In so small a cell such a hole's exchange with itself and the size correction tend to make its level too deep, and it may really be shallow.", "At each structure's end our DFT code searched for a lower electronic state, with the net spin free. The atoms were held in that search, so it can miss a state that is lower only once they have moved. For the states that count it found none more than 0.03 eV lower.", "With r²SCAN, VASP also relaxed the states that are stable or nearly so in a larger supercell, of 128 atoms whose images lie 16.0 Å apart, and corrected them likewise. That changed their energies by +0.05 eV at −2. In that cell they and the perfect crystal were last relaxed with four k-points in place of one, which by itself changed their energies by up to 0.01 eV. HSE06 wasn't run in that cell, and its energies at those charges are given the same changes. Any other charge takes the change of the nearest one that was repeated.", "As the Fermi level rises through the gap, the defect's charge goes from 0 to −1, then −2. (0/−1) isn't settled: at a charge of 0, a further hole may well be held like the one before it, but this method can't show by how much. (−1/−2) lies 0.37 eV above the valence-band top and 1.12 eV below the conduction-band bottom. It isn't known whether the defect can turn positive.", "Counting from the valence-band top, the study from r²SCAN's energies, in the same gap, has (0/−1) shallow, about 0.036 eV from the valence-band top by a hydrogen-like model; (−1/−2) shallow, about 0.14 eV from the valence-band top by a hydrogen-like model.", "At a charge of −2, it has 4 As at 2.40 to 2.43 Å, where Ga had 4 As at 2.46 Å. At a charge of −1, with one unpaired electron, it has 4 As at 2.40 to 2.47 Å, where Ga had 4 As at 2.46 Å.", "The defect's own relaxation in HSE06 gained 0.02 eV at −1 and 0.00 eV at −2. At a charge of −1 a carrier has a wide orbital, which in so small a cell gains up to 0.09 eV too much by exchange with itself, so it may be bound that much less.", "The following capture's numbers are only for information, and aren't settled, since a carrier has a wide orbital, which so small a cell confines. At a charge of −1 the defect can capture an electron from the conduction-band bottom, which frees 1.12 eV. The atoms then move, by 1.1 amu^½ Å in mass-weighted distance, and give 0.06 eV to phonons, so the emission peaks at 1.06 eV. They relax too little within the cell for the phonons' energy to be told from noise, but by a classical estimate the band is 0.13 eV wide at half its height at 300 K. As it came, that energy is 29 meV, for a Huang–Rhys factor of 2.1, which is only for information. The two states' parabolas cross 4.4 eV up, which is the classical barrier to capture without light. Any error in HSE06's gap passes into these energies."], "on DD-RSH-CAM": ["Our DFT code then relaxed the perfect cell and two of the defect's structures in DD-RSH-CAM, on the same lattice. The perfect cell's atoms moved by up to 0.01 Å, which gained 0.00 eV, and the defect's structures were given the same moves beforehand. The valence-band top and the gap of 1.71 eV are DD-RSH-CAM's by our DFT code for the crystal's own cell, whose atoms were relaxed likewise, but on a k-mesh and with its symmetry kept. That hardly changed the gap. DD-RSH-CAM's share of exact exchange falls from 100% at short range to 9% at long range, which is the inverse of the crystal's electronic permittivity, and is half way between at 0.4 Å.", "A carrier is widely spread in the hybrid. In so small a cell such a hole's exchange with itself and the size correction tend to make its level too deep, and it may really be shallow.", "At each structure's end our DFT code searched for a lower electronic state, with the net spin free. The atoms were held in that search, so it can miss a state that is lower only once they have moved. For the states that count it found none more than 0.03 eV lower.", "With r²SCAN, VASP also relaxed the states that are stable or nearly so in a larger supercell, of 128 atoms whose images lie 16.0 Å apart, and corrected them likewise. That changed their energies by +0.05 eV at −2. In that cell they and the perfect crystal were last relaxed with four k-points in place of one, which by itself changed their energies by up to 0.01 eV. DD-RSH-CAM wasn't run in that cell, and its energies at those charges are given the same changes. Any other charge takes the change of the nearest one that was repeated.", "As the Fermi level rises through the gap, the defect's charge goes from 0 to −1, then −2. (0/−1) isn't settled: at a charge of 0, a further hole may well be held like the one before it, but this method can't show by how much. (−1/−2) lies 0.43 eV above the valence-band top and 1.27 eV below the conduction-band bottom. It isn't known whether the defect can turn positive.", "Counting from the valence-band top, the study from r²SCAN's energies, in HSE06's gap of 1.5 eV, has (0/−1) shallow, about 0.036 eV from the valence-band top by a hydrogen-like model; (−1/−2) shallow, about 0.14 eV from the valence-band top by a hydrogen-like model.", "At a charge of −2, it has 4 As at 2.40 to 2.42 Å, where Ga had 4 As at 2.46 Å. At a charge of −1, with one unpaired electron, it has 4 As at 2.39 to 2.45 Å, where Ga had 4 As at 2.46 Å.", "The defect's own relaxation in DD-RSH-CAM gained 0.01 eV at −1 and 0.01 eV at −2. At a charge of −1 a carrier has a wide orbital, which in so small a cell gains up to 0.15 eV too much by exchange with itself, so it may be bound that much less.", "The following capture's numbers are only for information, and aren't settled, since a carrier has a wide orbital, which so small a cell confines. At a charge of −1 the defect can capture an electron from the conduction-band bottom, which frees 1.27 eV. The atoms then move, by 1.3 amu^½ Å in mass-weighted distance, and give 0.06 eV to phonons, so the emission peaks at 1.21 eV. They relax too little within the cell for the phonons' energy to be told from noise, but by a classical estimate the band is 0.14 eV wide at half its height at 300 K. As it came, that energy is 30 meV, for a Huang–Rhys factor of 2.2, which is only for information. The two states' parabolas cross 5.7 eV up, which is the classical barrier to capture without light. Any error in DD-RSH-CAM's gap passes into these energies."]}, "run_times": ["HSE06 single point, with a search for lower states, in our DFT code, 2 runs (64 atoms): 193 to 669 s each on 8 vCPUs (Intel Xeon).", "HSE06 relaxation, with a search for lower states, in our DFT code, 3 runs (64 atoms): 218 to 1,101 s each on 8 vCPUs (Intel Xeon).", "HSE06 band edges of the host in our DFT code, 2 runs (16 atoms): 17 to 40 s each on 16 vCPUs (AMD EPYC, Intel Xeon).", "HSE06 relaxation of the host's own cell in our DFT code (16 atoms): 37 s on 16 vCPUs (Intel Xeon).", "DD-RSH-CAM single point, with a search for lower states, in our DFT code, 2 runs (64 atoms): 240 to 430 s each on 8 vCPUs (Intel Xeon).", "DD-RSH-CAM relaxation, with a search for lower states, in our DFT code, 3 runs (64 atoms): 230 to 1,379 s each on 8 vCPUs (AMD EPYC, Intel Xeon).", "DD-RSH-CAM band edges of the host in our DFT code (16 atoms): 20 s on 16 vCPUs (AMD EPYC).", "DD-RSH-CAM relaxation of the host's own cell in our DFT code (16 atoms): 61 s on 8 vCPUs (AMD EPYC).", "DD-RSH-CAM band edges of the host in our DFT code (16 atoms): 48 s on 8 vCPUs (AMD EPYC).", "HSE06 single point of a reference in our DFT code, 2 runs (1 to 4 atoms): 7 to 23 s each on 8 vCPUs (AMD EPYC).", "r²SCAN single point, with a search for lower states, in our DFT code, 2 runs (64 atoms): 107 to 123 s each on 8 vCPUs (Intel Xeon).", "r²SCAN single point of a reference in our DFT code, 2 runs (1 to 4 atoms): 3 to 4 s each on 8 vCPUs (AMD EPYC)."]}